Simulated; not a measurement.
{"formula": "V4Ru5Pd", "space_group": "P4/mmm", "property": "orbital make-up of the electronic states", "method": {"name": "r²SCAN, with Löwdin's projections of the states", "program": "our DFT code", "known_error": "In our tests on 61 crystals, our DFT code and VASP agreed within 0.05 eV on a centre and 1 point on a share nine times in ten, but another choice of orbitals often changes a share by 10 to 60% of itself, and typically moves a centre by 0.1 eV, or by 0.3 for an early metal's d and 0.7 for a metal's p."}, "notes": ["Our DFT code projects the states on free atoms' orbitals, made orthogonal by Löwdin's method, and our own script averages over energy, so counts and shares are approximate.", "A shell's centre is the mean energy of the middle 80% of its filled states, over all its element's atoms, and its marks are the means around their 10% and 90% points. Its count includes its share of the bonds, so a formally empty shell has one too.", "Energies are from the Fermi level, and states are counted down to −12 eV, or −17 for V 3d. A shell may have gaps between its marks, so its centre is a mean and needn't be a level. Weight in a distant band can pull a mark far out, and the centre too.", "Densities of states are of both spins, and are converged to about 5%, except beside narrow peaks and in dips. Those at the Fermi level are averaged over about 0.1 eV, so beside a steep edge they take in its tail.", "The rest of the states lies in shells that aren't named, such as most elements' outer s, or in no orbital, as between the atoms. Most metals' empty p shells aren't projected on, so their neighbours' counts and shares take in part of that weight."], "caution": "The crystal's structure or ground state is in some doubt; see the notes after the results.", "values": {"filled_shells": {"V 3d": {"electrons_per_atom": 3.8, "centre_eV": -2.91, "lower_mark_eV": -5.1, "upper_mark_eV": -0.6}, "Ru 4d": {"electrons_per_atom": 7.3, "centre_eV": -3.4, "lower_mark_eV": -5.2, "upper_mark_eV": -1.2}, "Pd 4d": {"electrons_per_atom": 9.3, "centre_eV": -2.8, "lower_mark_eV": -4.8, "upper_mark_eV": -0.8}}, "states_at_the_fermi_level_per_eV_per_atom": 0.81, "mean_states_per_eV_per_atom_in_ranges_from_the_fermi_level": {"−1.5 to 0 eV": 0.75, "−0.3 to 0 eV": 0.75, "0 to 0.3 eV": 1.04, "0 to 1.5 eV": 1.6}, "shares_at_the_fermi_level_percent": {"V 3d": 49, "Ru 4d": 35, "Pd 4d": 8, "the rest": 8}, "states_at_the_fermi_level_per_eV_per_atom_of_its_element": {"V 3d": 0.99, "Ru 4d": 0.56, "Pd 4d": 0.63}}, "structure": {"cell": {"a": 2.989, "c": 15.305}, "sites": [["V", "2g", 0, 0, 0.0993], ["V", "2g", 0, 0, 0.2997], ["Ru", "1c", 0.5, 0.5, 0], ["Ru", "2h", 0.5, 0.5, 0.1946], ["Ru", "2h", 0.5, 0.5, 0.3792], ["Pd", "1b", 0, 0, 0.5]], "relaxed_in": "r²SCAN", "starting_structure": "a calculated one from the Alexandria database"}, "ground_state": {"method": "r²SCAN", "program": "our DFT code", "energy_above_hull_meV_per_atom": 67, "magnetic_order": "ferromagnetic", "kind_of_order_is_decided_in_this_method": false}, "notes_on_the_results": {"notes": ["Within 1.5 eV of the Fermi level the density of states, per eV and atom and averaged over about 0.1 eV, is highest (2.12) at +0.75 eV. Within 1.5 eV of the Fermi level it is lowest (0.50) at −0.60 eV.", "The remaining notes are on the crystal's structure and ground state.", "The magnetic order is undecided, since the lowest states are too close to rank with confidence. DFT often gives a metal weak moments that the real one lacks, so this one's may not be real."]}, "run_times": {"this_property": ["Our DFT code, r²SCAN single point with density of states (10 atoms, 432 k-points, 2,420-point k-mesh for the density of states, spin-polarised): 64 s on 16 vCPUs (Intel Xeon)."]}}